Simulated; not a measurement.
{"material": "amorphous Fe₆₅P₁₈Zr₁₂Co₅", "nominal_atomic_percent": {"Co": 5.0, "Fe": 65.0, "P": 18.0, "Zr": 12.0}, "how_its_cells_were_made": "The learned potential PET-OMat-S 1.0 cooled 4 melts of about 100 atoms (starting temperature 1800 to 1900 K) at 20 to 21 K/ps, with its pressure corrected to DFT's, to 45% of their starting temperature, and then to 300 K in a few ps. VASP, in r²SCAN at one k-point, with collinear spin from a ferromagnetic start, then relaxed each glass's atoms and volume at 0 K. So fast a quench leaves more disorder than a real glass has, and the composition may really crystallise or unmix.", "cell": "Number 4 of 4. One cell's values scatter about the glass's.", "atoms_in_the_cell": {"Co": 5, "Fe": 67, "P": 19, "Zr": 12}, "structure": {"method": "A learned potential's quench, relaxed in r²SCAN by VASP.", "cubic_cell_side_angstrom": 11.033, "positions_angstrom": {"Co": [[3.54, 7.33, 2.5], [9.45, 10.51, 6.96], [1.68, 8.77, 8.24], [2.81, 6.88, 4.76], [4.42, 0.08, 2.89]], "Fe": [[9.55, 9.28, 1.73], [7.17, 1.06, 11.02], [7.27, 4.49, 8.51], [1.79, 1.82, 6.04], [8.49, 4.58, 6.07], [3.24, 6.13, 8.95], [7.82, 6.83, 7.09], [3.74, 5.4, 1.09], [4.7, 3.75, 8.45], [4.83, 1.4, 10.11], [0.91, 2.86, 3.63], [7.75, 9.45, 0.18], [1.13, 3.43, 0.71], [0.43, 6.88, 4.79], [6.14, 3.41, 6.49], [7.46, 6.51, 4.08], [10.4, 1.11, 5.02], [4.68, 1.62, 6.52], [0.51, 6.72, 9.25], [8.33, 8.94, 8.41], [7.04, 7.32, 9.64], [7.17, 0.04, 7.14], [3.82, 5.55, 6.56], [5.51, 10.13, 5.67], [8.53, 0.39, 2.65], [1.66, 4.68, 5.27], [9.16, 2.68, 3.82], [6.68, 1.92, 8.58], [9.67, 7.11, 2.85], [3.49, 3.58, 10.52], [5.47, 7.59, 5.36], [8.42, 2.12, 6.59], [2.88, 10.55, 6.82], [10.75, 3.28, 5.9], [10.58, 5.37, 0.21], [6.27, 3.34, 10.61], [1.36, 8.32, 3.02], [1.63, 8.74, 5.65], [7.8, 8.87, 5.89], [0.8, 10.09, 1.29], [5.4, 7.77, 0.64], [5.33, 5.57, 10.27], [3.84, 10.06, 9.42], [1.67, 6.72, 7.02], [6.41, 10.34, 9.51], [9.14, 7.24, 10.95], [3.15, 1.69, 8.36], [8.66, 5.02, 2.1], [5.12, 2.81, 1.77], [6.2, 5.09, 1.7], [0.26, 0.83, 10.73], [10.12, 4.91, 4.18], [3.75, 8.13, 7.03], [5.08, 10.28, 0.54], [7.59, 2.8, 1.8], [7.2, 4.12, 4.0], [8.66, 0.33, 9.18], [3.32, 2.37, 4.09], [7.54, 7.32, 1.59], [5.56, 6.29, 7.91], [10.75, 1.29, 2.09], [10.54, 5.68, 6.77], [7.79, 5.25, 10.86], [10.46, 8.17, 7.07], [9.32, 5.89, 8.9], [6.0, 8.78, 7.66], [3.74, 9.07, 4.39]], "P": [[6.26, 0.68, 1.95], [3.42, 3.4, 6.32], [6.3, 5.52, 5.85], [0.08, 7.71, 1.05], [8.22, 0.08, 5.01], [3.87, 0.4, 4.91], [9.69, 3.71, 7.94], [5.63, 7.08, 2.88], [1.73, 10.35, 9.92], [0.59, 10.62, 6.24], [4.7, 7.88, 9.44], [9.29, 7.01, 5.28], [9.33, 0.22, 0.46], [1.57, 2.31, 9.9], [5.01, 0.05, 7.92], [3.17, 9.56, 2.05], [10.38, 3.65, 2.02], [1.87, 5.38, 10.68], [2.91, 3.42, 2.17]], "Zr": [[9.34, 2.93, 10.48], [6.29, 1.65, 4.35], [1.46, 4.2, 8.17], [1.32, 5.62, 2.5], [11.01, 1.33, 8.03], [4.5, 4.87, 3.94], [2.8, 1.01, 0.92], [10.46, 9.28, 9.91], [1.62, 0.02, 3.77], [2.56, 8.06, 0.02], [6.8, 9.42, 3.26], [10.1, 9.42, 4.34]]}}, "density": {"method": "The volume that VASP's r²SCAN gave after the learned potential's quench.", "known_error": "Against 31 measured amorphous metals it was 3% high on average, and its root-mean-square error in a change was 9%.", "g_per_cm3": 7.07}}